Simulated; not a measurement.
{"formula": "ZnRhF6", "space_group": "P-31c", "property": "band gap and magnetic moments under pressure", "method": {"name": "r²SCAN, from cells of slightly less and more volume with the shape and atoms relaxed, at 0 K", "program": "dft", "known_error": "In our tests of r²SCAN on nine mostly stiff crystals without moments, the gap's dE/d ln V was on average 1.0 eV from the measured one and its dE/dP 7 meV per GPa, though a soft crystal's error per GPa can be many times that, and those tests say nothing of a magnet's slopes."}, "notes": ["The remaining notes are on the crystal's structure and ground state.", "r²SCAN can choose the wrong magnetic order, or give one to a crystal that really has none."], "caution": "Some of these results are doubtful; see the notes after them.", "values": {"gap_slope_with_pressure_meV_per_GPa": -7.2, "gap_slope_with_log_volume_eV": 0.34, "least_direct_gap_slope_with_log_volume_eV": 0.66, "log_moment_slope_with_log_volume": 0.07, "hydrostatic_bulk_modulus_GPa": 47.4}, "structure": {"cell": {"a": 4.905, "c": 9.239}, "sites": [["Zn", "2c", "1/3", "2/3", 0.25], ["Rh", "2b", 0, 0, 0], ["F", "12i", 0.0113, 0.3227, 0.1218]], "relaxed_in": "r²SCAN", "starting_structure": "a calculated one from the Alexandria database"}, "ground_state": {"method": "r²SCAN", "program": "dft", "energy_above_hull_meV_per_atom": 6, "band_gap_eV": 0.42, "magnetic_order": "antiferromagnetic"}, "notes_on_the_results": {"notes": ["With 2% less and more volume (steps of 0.02 in ln V), and the shape and atoms relaxed, in the same magnetic order, the pressure changes by +1.02 and −0.88 GPa, which is a bulk modulus of 47.4 GPa. Each 1% of volume changes a by 0.44% and c by 0.12%.", "The r²SCAN gap changes by −8 meV when squeezed and by +6 meV when stretched, so dE/d ln V is 0.34 eV and dE/dP is −7.2 meV per GPa.", "The least direct gap changes by −14 meV when squeezed and by +13 meV when stretched, so its dE/d ln V is 0.66 eV and its dE/dP is −13.9 meV per GPa.", "The integral of the spin density's size, which is 0.13 μB per atom, changes by −0.15% when squeezed and by +0.13% when stretched, so d ln m/d ln V is 0.07.", "Its elastic constants didn't settle whether the structure is mechanically stable, and these results are for it with its symmetry kept.", "A slope of under 1 eV in the volume is within the method's error, so even its sign is unsure.", "The remaining notes are on the crystal's structure and ground state.", "The crystal lies 6 meV per atom above another structure of this formula, one from the Materials Project in space group R-3.", "Without a U, the gap in r²SCAN of a compound with moments on an open d shell can be several times too narrow.", "The ground state leaves out spin–orbit coupling, which is strong on Rh, and can change or remove the moments, and with them the order and any gap."]}, "run_times": {"this_property": ["r²SCAN relaxation in a fixed cell, 5 runs (16 atoms, 256 k-points, spin-polarised): from 11 s (1 step) to 32 s (4 steps) on 16 vCPUs, summing to 1.7 min.", "r²SCAN single point with band energies, 3 runs (16 atoms, 256 k-points, spin-polarised): from 8 s (bands at 32 k-points) to 13 s (bands at 33 k-points) on 16 vCPUs (AMD EPYC), summing to 33 s.", "Together these used 37 vCPU-minutes."]}}